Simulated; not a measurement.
{"material": "MgIn on 3C-SiC(001)", "family": "contacts to silicon carbide", "design": {"semiconductor": "3C-SiC", "face": "(001)", "contact": "MgIn"}, "name": "MgIn on 3C-SiC(001)", "semiconductor": "3C-SiC", "semiconductor_face": "(001)", "contact": "MgIn", "contact_structure": "relaxed from COD 1538230", "contact_space_group": "P4/mmm", "spin": "none, so any magnetic order is left out", "terminating_element": null, "segregated_element": null, "method": "Periodic cells of alternating semiconductor and contact, each with two interfaces and its own orientation of the contact, which takes the strain. The learned potential PET-MAD chose each cell's endings and arrangement. Our DFT code then relaxed all but the semiconductor's middle in r²SCAN (PAW, 480 eV). A barrier joins r²SCAN's Fermi level to the bulk's HSE06 band edges through the electrostatic potential in that middle, with spin–orbit coupling in the valence edge. It and the interface energy are means of the cell's two interfaces. The interface energy is against the bulk semiconductor and the strained contact, whose strain energy is the learned potential's, at the chemical potentials given, which are in the middle of any range that is left free, and against the pure element for any added atoms. That with no reservoir has each cell at the potentials that favour it least, of those that the two crystals allow. A relaxation has settled once its forces are under 0.12 eV/Å and the next step promises under 0.03 eV, or once they are under 0.35 eV/Å and two steps have gained under 0.03 eV.", "check_against_measurements": {"summary": "This method failed its comparison with measurements on such contacts. Against 8 published barriers of cleanly laid or reacted contacts on bare 6H-SiC, it was 0.39 eV off (root mean square), and 0.18 eV too high on average. Seven more, on oxygen-covered 3C-SiC, were 0.71 eV too low. Over all 15, the difference between two contacts was 0.51 eV off, which is worse than the 0.41 eV of predicting none, and had the right sign in only 12 of 23 pairs that differ by 0.2 eV or more. Most compounds, and interface energies, are unchecked. The calculated gaps are 0.11 to 0.14 eV under the measured ones in Hara's thesis (Kyoto University). So these values are this method's, and aren't known to be a real contact's.", "properties": {}}, "notes": ["every interface is clean and at 0 K; the search lets the outer 3 to 4 Å of each crystal mix, which for a reactive metal can take up most or all of the contact, as that may be only 11 Å thick", "the search is short and can miss the lowest arrangement, and the barriers have no image lowering or band bending", "the k-mesh is shifted to leave out the zone's centre, so states at a band's very edge aren't sampled; a negative barrier means that the Fermi level lies in the band, and its size is rough", "VASP supplied the band edges' small steps from the k-mesh to the true extrema, and the spin–orbit shift"], "electron_barrier_eV": 0.27, "hole_barrier_eV": 1.95, "hse06_band_gap_eV": 2.22, "interface_energy_J_per_m2": 1.75, "interface_energy_with_no_reservoir_J_per_m2": 2.1, "values_are": "means over the cells", "cells_without_a_result": 0, "barrier_standard_error_eV": 0.16, "barrier_standard_error_is": "from the 0.27 eV by which such a contact's cells usually scatter", "chemical_potentials_against_the_elements_eV": {"Si": -0.36, "C": -0.36, "Mg": -0.14, "In": -0.14}, "cells": [{"contact_face": "(110)", "contact_strains_percent": [-0.8, -4.2], "area_angstrom2": 37.9, "formula": "C36In12Mg12Si40", "electron_barrier_eV": 0.12, "hole_barrier_eV": 2.1, "interface_energy_J_per_m2": 1.65, "k_mesh": [4, 4, 1], "largest_force_eV_per_angstrom": 0.041, "relaxation_settled": true, "thickest_mixed_layer_angstrom": 0.0, "contact_atoms": 24, "contact_atoms_over_3.6_angstrom_from_the_semiconductors": 16, "structure_from_the_learned_potential": {"lattice_angstrom": [[6.157, 0.0, 0.0], [0.0, 6.157, 0.0], [1.547, 1.534, 35.51]], "species": ["Mg", "Mg", "In", "In", "Mg", "Mg", "In", "In", "Si", "Si", "Si", "Si", "C", "C", "C", "C", "Si", "Si", "Si", "Si", "C", "C", "C", "C", "Si", "Si", "Si", "Si", "C", "C", "C", "C", "Si", "Si", "Si", "Si", "C", "C", "C", "C", "Si", "Si", "Si", "Si", "C", "C", "C", "C", "Si", "Si", "Si", "Si", "C", "C", "C", "C", "Si", "Si", "Si", "Si", "C", "C", "C", "C", "Si", "Si", "Si", "Si", "C", "C", "C", "C", "Si", "Si", "Si", "Si", "C", "C", "C", "C", "Si", "Si", "Si", "Si", "In", "In", "Mg", "Mg", "In", "In", "Mg", "Mg", "In", "In", "Mg", "Mg", "In", "In", "Mg", "Mg"], "cartesian_positions_angstrom": [[1.54, 3.08, -14.868], [4.618, 6.159, -14.868], [4.615, 3.077, -14.811], [1.536, 6.155, -14.811], [3.08, 4.624, -12.728], [6.158, 1.546, -12.728], [6.157, 4.622, -12.424], [3.079, 1.543, -12.424], [4.352, 4.618, -10.321], [1.274, 1.54, -10.322], [1.802, 4.628, -10.321], [4.88, 1.549, -10.321], [1.539, 3.083, -9.269], [4.617, 6.162, -9.268], [1.538, 0.005, -9.26], [4.617, 3.083, -9.26], [3.08, 0.023, -8.169], [0.001, 3.101, -8.169], [6.156, 6.143, -8.169], [3.077, 3.064, -8.169], [3.078, 4.622, -7.097], [-0.0, 1.543, -7.097], [3.078, 1.543, -7.075], [-0.001, 4.622, -7.075], [1.536, 1.541, -5.988], [1.542, 4.62, -5.988], [4.614, 4.62, -5.988], [4.621, 1.542, -5.988], [1.539, 0.002, -4.904], [1.539, 3.08, -4.904], [4.617, 0.002, -4.904], [4.617, 3.08, -4.904], [3.079, 3.079, -3.81], [3.079, 0.0, -3.81], [6.157, 3.079, -3.81], [6.157, 0.0, -3.81], [3.079, 4.618, -2.721], [3.079, 1.539, -2.721], [6.157, 4.618, -2.721], [6.157, 1.539, -2.721], [4.618, 1.539, -1.633], [4.618, 4.618, -1.633], [1.539, 1.539, -1.633], [1.539, 4.618, -1.633], [4.618, 3.079, -0.544], [4.618, 0.0, -0.544], [1.539, 3.079, -0.544], [1.539, 0.0, -0.544], [0.0, 0.0, 0.544], [0.0, 3.079, 0.544], [3.079, 0.0, 0.544], [3.079, 3.079, 0.544], [0.0, 1.539, 1.633], [0.0, 4.618, 1.633], [3.079, 1.539, 1.633], [3.079, 4.618, 1.633], [1.539, 4.618, 2.721], [1.539, 1.539, 2.721], [4.618, 4.618, 2.721], [4.618, 1.539, 2.721], [1.539, 0.0, 3.81], [1.539, 3.079, 3.81], [4.618, 0.0, 3.81], [4.618, 3.079, 3.81], [3.079, 3.08, 4.895], [3.079, -0.006, 4.895], [6.157, 3.073, 4.895], [6.158, 0.001, 4.895], [3.079, 1.537, 5.981], [-0.0, 4.615, 5.981], [3.079, 4.615, 6.004], [6.158, 1.536, 6.003], [4.6, 1.533, 7.076], [4.637, 4.614, 7.077], [1.521, 4.612, 7.076], [1.559, 1.536, 7.076], [4.619, 3.074, 8.167], [1.54, -0.005, 8.167], [1.54, 3.074, 8.176], [4.618, -0.004, 8.176], [6.153, 2.802, 9.224], [3.074, 5.88, 9.224], [3.084, 3.339, 9.227], [0.005, 0.261, 9.227], [0.008, 4.609, 11.316], [3.087, 1.53, 11.316], [3.09, 4.609, 11.634], [0.011, 1.531, 11.634], [1.545, 6.14, 13.712], [4.625, 3.064, 13.712], [4.627, 6.145, 13.771], [1.55, 3.065, 13.771], [0.006, 4.606, 16.062], [3.085, 1.528, 16.062], [3.087, 4.609, 16.042], [0.008, 1.53, 16.043], [4.622, 3.069, 18.348], [1.544, 6.148, 18.348], [1.546, 3.072, 18.37], [4.625, 6.15, 18.37]]}, "structure_relaxed_in_r2scan": {"lattice_angstrom": [[6.157, 0.0, 0.0], [0.0, 6.157, 0.0], [1.55, 1.528, 35.308]], "species": ["Mg", "Mg", "In", "In", "Mg", "Mg", "In", "In", "Si", "Si", "Si", "Si", "C", "C", "C", "C", "Si", "Si", "Si", "Si", "C", "C", "C", "C", "Si", "Si", "Si", "Si", "C", "C", "C", "C", "Si", "Si", "Si", "Si", "C", "C", "C", "C", "Si", "Si", "Si", "Si", "C", "C", "C", "C", "Si", "Si", "Si", "Si", "C", "C", "C", "C", "Si", "Si", "Si", "Si", "C", "C", "C", "C", "Si", "Si", "Si", "Si", "C", "C", "C", "C", "Si", "Si", "Si", "Si", "C", "C", "C", "C", "Si", "Si", "Si", "Si", "In", "In", "Mg", "Mg", "In", "In", "Mg", "Mg", "In", "In", "Mg", "Mg", "In", "In", "Mg", "Mg"], "cartesian_positions_angstrom": [[1.537, 3.08, -14.848], [4.615, 6.158, -14.848], [4.616, 3.08, -14.838], [1.537, 6.158, -14.839], [3.078, 4.618, -12.7], [6.156, 1.54, -12.7], [6.156, 4.618, -12.517], [3.078, 1.54, -12.517], [4.43, 4.601, -10.356], [1.351, 1.522, -10.356], [1.726, 4.635, -10.356], [4.805, 1.556, -10.356], [1.539, 3.079, -9.288], [4.618, 6.157, -9.288], [1.539, 0.0, -9.261], [4.618, 3.079, -9.261], [3.082, 0.016, -8.18], [0.003, 3.094, -8.18], [6.154, 6.141, -8.18], [3.076, 3.062, -8.18], [3.078, 4.618, -7.097], [-0.0, 1.539, -7.096], [3.078, 1.539, -7.078], [0.0, 4.618, -7.079], [1.536, 1.538, -5.993], [1.543, 4.619, -5.994], [4.614, 4.617, -5.994], [4.621, 1.54, -5.993], [1.539, -0.0, -4.902], [1.539, 3.079, -4.903], [4.618, -0.0, -4.903], [4.618, 3.079, -4.902], [3.079, 3.079, -3.81], [3.079, 0.0, -3.81], [6.157, 3.079, -3.81], [6.157, 0.0, -3.81], [3.079, 4.618, -2.721], [3.079, 1.539, -2.721], [6.157, 4.618, -2.721], [6.157, 1.539, -2.721], [4.618, 1.539, -1.633], [4.618, 4.618, -1.633], [1.539, 1.539, -1.633], [1.539, 4.618, -1.633], [4.618, 3.079, -0.544], [4.618, 0.0, -0.544], [1.539, 3.079, -0.544], [1.539, 0.0, -0.544], [0.0, 0.0, 0.544], [0.0, 3.079, 0.544], [3.079, 0.0, 0.544], [3.079, 3.079, 0.544], [0.0, 1.539, 1.633], [0.0, 4.618, 1.633], [3.079, 1.539, 1.633], [3.079, 4.618, 1.633], [1.539, 4.618, 2.721], [1.539, 1.539, 2.721], [4.618, 4.618, 2.721], [4.618, 1.539, 2.721], [1.539, 0.0, 3.81], [1.539, 3.079, 3.81], [4.618, 0.0, 3.81], [4.618, 3.079, 3.81], [3.08, 3.082, 4.903], [3.078, -0.004, 4.903], [6.156, 3.075, 4.903], [6.158, 0.003, 4.903], [3.079, 1.539, 5.989], [0.0, 4.618, 5.989], [3.079, 4.618, 6.007], [6.158, 1.539, 6.007], [4.602, 1.537, 7.092], [4.634, 4.62, 7.092], [1.524, 4.615, 7.092], [1.556, 1.541, 7.092], [4.618, 3.078, 8.175], [1.54, -0.0, 8.175], [1.54, 3.078, 8.2], [4.618, -0.0, 8.2], [6.142, 2.889, 9.27], [3.063, 5.967, 9.27], [3.096, 3.267, 9.27], [0.017, 0.188, 9.27], [0.003, 4.615, 11.432], [3.082, 1.536, 11.432], [3.083, 4.614, 11.617], [0.004, 1.535, 11.617], [1.545, 6.15, 13.754], [4.624, 3.071, 13.755], [4.623, 6.15, 13.772], [1.545, 3.071, 13.772], [0.007, 4.61, 15.97], [3.085, 1.531, 15.97], [3.085, 4.609, 15.98], [0.007, 1.531, 15.98], [4.625, 3.069, 18.263], [1.547, 6.148, 18.263], [1.546, 3.07, 18.255], [4.625, 6.148, 18.255]]}}, {"contact_face": "(001)", "contact_strains_percent": [-4.2, -4.2], "area_angstrom2": 37.9, "formula": "C36In12Mg16Si40", "electron_barrier_eV": 0.35, "hole_barrier_eV": 1.87, "interface_energy_J_per_m2": 1.72, "k_mesh": [4, 4, 1], "largest_force_eV_per_angstrom": 0.099, "relaxation_settled": true, "thickest_mixed_layer_angstrom": 0.0, "contact_atoms": 28, "contact_atoms_over_3.6_angstrom_from_the_semiconductors": 20, "structure_from_the_learned_potential": {"lattice_angstrom": [[6.157, 0.0, 0.0], [0.0, 6.157, 0.0], [0.001, -0.021, 37.451]], "species": ["In", "In", "In", "In", "Mg", "Mg", "Mg", "Mg", "Si", "Si", "Si", "Si", "C", "C", "C", "C", "Si", "Si", "Si", "Si", "C", "C", "C", "C", "Si", "Si", "Si", "Si", "C", "C", "C", "C", "Si", "Si", "Si", "Si", "C", "C", "C", "C", "Si", "Si", "Si", "Si", "C", "C", "C", "C", "Si", "Si", "Si", "Si", "C", "C", "C", "C", "Si", "Si", "Si", "Si", "C", "C", "C", "C", "Si", "Si", "Si", "Si", "C", "C", "C", "C", "Si", "Si", "Si", "Si", "C", "C", "C", "C", "Si", "Si", "Si", "Si", "Mg", "Mg", "Mg", "Mg", "In", "In", "In", "In", "Mg", "Mg", "Mg", "Mg", "In", "In", "In", "In", "Mg", "Mg", "Mg", "Mg"], "cartesian_positions_angstrom": [[4.662, 3.09, -14.801], [1.488, 6.169, -14.797], [4.662, 0.01, -14.801], [1.488, 3.092, -14.797], [3.077, 4.63, -12.736], [3.077, 1.552, -12.736], [-0.002, 6.157, -12.03], [6.155, 3.078, -12.03], [4.35, 1.543, -10.344], [4.35, 4.622, -10.344], [1.803, 4.622, -10.343], [1.803, 1.544, -10.343], [4.601, 0.004, -9.266], [4.601, 3.083, -9.266], [1.554, 3.083, -9.266], [1.553, 6.161, -9.265], [6.156, 3.082, -8.199], [6.156, 6.16, -8.197], [3.078, 3.083, -8.137], [3.078, 6.161, -8.137], [-0.001, 1.542, -7.107], [6.156, 4.62, -7.107], [3.078, 1.543, -7.069], [3.078, 4.622, -7.068], [1.532, 1.541, -5.988], [1.531, 4.62, -5.988], [4.625, 1.542, -5.988], [4.625, 4.62, -5.987], [1.535, 0.002, -4.905], [1.535, 3.08, -4.905], [4.621, 0.002, -4.904], [4.622, 3.08, -4.905], [3.079, 3.079, -3.81], [3.079, 0.0, -3.81], [6.157, 3.079, -3.81], [6.157, 0.0, -3.81], [3.079, 4.618, -2.721], [3.079, 1.539, -2.721], [6.157, 4.618, -2.721], [6.157, 1.539, -2.721], [4.618, 1.539, -1.633], [4.618, 4.618, -1.633], [1.539, 1.539, -1.633], [1.539, 4.618, -1.633], [4.618, 3.079, -0.544], [4.618, 0.0, -0.544], [1.539, 3.079, -0.544], [1.539, 0.0, -0.544], [0.0, 0.0, 0.544], [0.0, 3.079, 0.544], [3.079, 0.0, 0.544], [3.079, 3.079, 0.544], [0.0, 1.539, 1.633], [0.0, 4.618, 1.633], [3.079, 1.539, 1.633], [3.079, 4.618, 1.633], [1.539, 4.618, 2.721], [1.539, 1.539, 2.721], [4.618, 4.618, 2.721], [4.618, 1.539, 2.721], [1.539, 0.0, 3.81], [1.539, 3.079, 3.81], [4.618, 0.0, 3.81], [4.618, 3.079, 3.81], [3.079, 3.083, 4.894], [3.079, -0.009, 4.894], [6.158, 3.083, 4.894], [6.158, -0.009, 4.894], [3.078, 1.537, 5.974], [6.156, 1.537, 5.974], [3.079, 4.615, 6.011], [-0.001, 4.615, 6.012], [1.539, 1.535, 7.044], [4.618, 1.535, 7.045], [4.618, 4.614, 7.105], [1.54, 4.614, 7.103], [4.618, 3.06, 8.173], [1.54, 0.01, 8.172], [1.54, 3.061, 8.172], [4.618, 0.01, 8.172], [6.157, 2.807, 9.248], [3.078, 2.807, 9.248], [6.158, 0.26, 9.25], [3.079, 0.26, 9.25], [4.621, 4.612, 10.925], [1.543, 4.612, 10.926], [0.004, 1.535, 11.64], [3.082, 1.535, 11.64], [1.536, 6.101, 13.703], [4.616, 6.101, 13.703], [4.618, 3.116, 13.704], [1.538, 3.116, 13.704], [6.153, 1.532, 15.899], [6.153, 4.611, 15.96], [3.075, 1.532, 15.891], [3.075, 4.611, 15.956], [1.544, 3.062, 18.179], [1.544, 6.153, 18.179], [4.609, 3.062, 18.178], [4.61, 6.152, 18.179], [6.153, 1.533, 20.4], [6.154, 4.611, 20.397], [3.074, 1.533, 20.467], [3.074, 4.611, 20.459]]}, "structure_relaxed_in_r2scan": {"lattice_angstrom": [[6.157, 0.0, 0.0], [0.0, 6.157, 0.0], [-0.001, -0.017, 37.459]], "species": ["In", "In", "In", "In", "Mg", "Mg", "Mg", "Mg", "Si", "Si", "Si", "Si", "C", "C", "C", "C", "Si", "Si", "Si", "Si", "C", "C", "C", "C", "Si", "Si", "Si", "Si", "C", "C", "C", "C", "Si", "Si", "Si", "Si", "C", "C", "C", "C", "Si", "Si", "Si", "Si", "C", "C", "C", "C", "Si", "Si", "Si", "Si", "C", "C", "C", "C", "Si", "Si", "Si", "Si", "C", "C", "C", "C", "Si", "Si", "Si", "Si", "C", "C", "C", "C", "Si", "Si", "Si", "Si", "C", "C", "C", "C", "Si", "Si", "Si", "Si", "Mg", "Mg", "Mg", "Mg", "In", "In", "In", "In", "Mg", "Mg", "Mg", "Mg", "In", "In", "In", "In", "Mg", "Mg", "Mg", "Mg"], "cartesian_positions_angstrom": [[4.666, 3.088, -14.826], [1.486, 6.163, -14.825], [4.666, 0.006, -14.826], [1.486, 3.088, -14.825], [3.078, 4.623, -12.732], [3.078, 1.545, -12.726], [-0.0, 6.148, -12.076], [6.157, 3.08, -12.074], [4.416, 1.541, -10.373], [4.419, 4.62, -10.376], [1.737, 4.62, -10.377], [1.739, 1.542, -10.373], [4.599, 0.003, -9.267], [4.599, 3.08, -9.267], [1.556, 3.081, -9.267], [1.556, 6.16, -9.267], [6.156, 3.08, -8.204], [6.156, 6.159, -8.203], [3.078, 3.08, -8.149], [3.078, 6.159, -8.149], [-0.0, 1.541, -7.1], [6.157, 4.619, -7.1], [3.078, 1.541, -7.063], [3.078, 4.619, -7.064], [1.532, 1.54, -5.991], [1.532, 4.619, -5.992], [4.625, 1.54, -5.992], [4.625, 4.619, -5.992], [1.535, 0.001, -4.899], [1.535, 3.08, -4.899], [4.622, 0.001, -4.899], [4.622, 3.08, -4.899], [3.079, 3.079, -3.81], [3.079, 0.0, -3.81], [6.157, 3.079, -3.81], [6.157, 0.0, -3.81], [3.079, 4.618, -2.721], [3.079, 1.539, -2.721], [6.157, 4.618, -2.721], [6.157, 1.539, -2.721], [4.618, 1.539, -1.633], [4.618, 4.618, -1.633], [1.539, 1.539, -1.633], [1.539, 4.618, -1.633], [4.618, 3.079, -0.544], [4.618, 0.0, -0.544], [1.539, 3.079, -0.544], [1.539, 0.0, -0.544], [0.0, 0.0, 0.544], [0.0, 3.079, 0.544], [3.079, 0.0, 0.544], [3.079, 3.079, 0.544], [0.0, 1.539, 1.633], [0.0, 4.618, 1.633], [3.079, 1.539, 1.633], [3.079, 4.618, 1.633], [1.539, 4.618, 2.721], [1.539, 1.539, 2.721], [4.618, 4.618, 2.721], [4.618, 1.539, 2.721], [1.539, 0.0, 3.81], [1.539, 3.079, 3.81], [4.618, 0.0, 3.81], [4.618, 3.079, 3.81], [3.079, 3.084, 4.902], [3.079, -0.007, 4.902], [6.157, 3.084, 4.902], [6.157, -0.006, 4.902], [3.079, 1.538, 5.974], [6.157, 1.538, 5.976], [3.078, 4.617, 6.008], [0.0, 4.617, 6.009], [1.54, 1.538, 7.058], [4.618, 1.538, 7.059], [4.618, 4.616, 7.112], [1.54, 4.616, 7.112], [4.618, 3.06, 8.176], [1.54, 0.017, 8.175], [1.54, 3.059, 8.176], [4.618, 0.016, 8.175], [6.158, 2.876, 9.286], [3.079, 2.874, 9.283], [6.157, 0.197, 9.284], [3.079, 0.199, 9.281], [4.617, 4.613, 10.981], [1.529, 4.614, 10.982], [-0.0, 1.535, 11.642], [3.078, 1.535, 11.636], [1.537, 6.098, 13.731], [4.619, 6.098, 13.731], [4.618, 3.122, 13.733], [1.537, 3.122, 13.733], [6.155, 1.531, 15.903], [6.155, 4.609, 15.984], [3.076, 1.531, 15.893], [3.076, 4.61, 15.973], [1.546, 3.06, 18.182], [1.546, 6.159, 18.182], [4.605, 3.06, 18.182], [4.605, 6.159, 18.182], [6.154, 1.531, 20.392], [6.154, 4.609, 20.381], [3.075, 1.53, 20.472], [3.075, 4.609, 20.462]]}}, {"contact_face": "(001)", "contact_strains_percent": [-4.2, -4.2], "area_angstrom2": 47.4, "formula": "C45In13Mg15Si50", "electron_barrier_eV": 0.35, "hole_barrier_eV": 1.87, "interface_energy_J_per_m2": 1.88, "rough_electron_barriers_at_the_semiconductors_upper_and_lower_faces_from_the_field_in_its_middle_eV": [0.26, 0.44], "k_mesh": [4, 4, 1], "largest_force_eV_per_angstrom": 0.069, "relaxation_settled": true, "thickest_mixed_layer_angstrom": 0.0, "contact_atoms": 28, "contact_atoms_over_3.6_angstrom_from_the_semiconductors": 20, "structure_from_the_learned_potential": {"lattice_angstrom": [[3.079, 6.157, 0.0], [-6.157, 3.079, 0.0], [-2.47, -1.877, 35.118]], "species": ["In", "In", "In", "In", "In", "Mg", "Mg", "Mg", "Mg", "Si", "Si", "Si", "Si", "Si", "C", "C", "C", "C", "C", "Si", "Si", "Si", "Si", "Si", "C", "C", "C", "C", "C", "Si", "Si", "Si", "Si", "Si", "C", "C", "C", "C", "C", "Si", "Si", "Si", "Si", "Si", "C", "C", "C", "C", "C", "Si", "Si", "Si", "Si", "Si", "C", "C", "C", "C", "C", "Si", "Si", "Si", "Si", "Si", "C", "C", "C", "C", "C", "Si", "Si", "Si", "Si", "Si", "C", "C", "C", "C", "C", "Si", "Si", "Si", "Si", "Si", "C", "C", "C", "C", "C", "Si", "Si", "Si", "Si", "Si", "C", "C", "C", "C", "C", "Si", "Si", "Si", "Si", "Si", "In", "Mg", "In", "In", "Mg", "Mg", "Mg", "Mg", "Mg", "In", "In", "In", "In", "In", "Mg", "Mg", "Mg", "Mg", "Mg"], "cartesian_positions_angstrom": [[-1.538, 4.644, -14.926], [-3.997, 2.83, -14.803], [0.923, 6.467, -14.803], [0.286, 2.196, -14.744], [-3.357, 7.097, -14.741], [-3.291, 5.026, -12.527], [0.212, 4.284, -12.528], [-0.002, 0.031, -12.483], [-0.001, 7.731, -12.306], [-1.544, 4.623, -10.401], [-1.254, 1.532, -10.356], [-1.83, 7.712, -10.36], [-4.83, 4.613, -10.324], [1.753, 4.63, -10.319], [-1.523, 3.098, -9.294], [-1.557, 6.147, -9.294], [-4.635, 3.07, -9.244], [1.554, 6.174, -9.244], [-4.62, 6.162, -9.244], [-3.078, 3.071, -8.198], [-0.002, 6.173, -8.197], [0.002, 3.107, -8.163], [-3.081, 6.137, -8.164], [-0.0, 0.004, -8.132], [-3.08, 1.543, -7.097], [-0.004, 4.642, -7.087], [-3.075, 4.602, -7.088], [-3.078, 7.684, -7.074], [-0.002, 1.559, -7.074], [-1.544, 1.545, -5.99], [-1.536, 7.695, -5.99], [-1.54, 4.62, -5.99], [1.537, 4.62, -5.988], [-4.616, 4.619, -5.989], [-4.618, 3.079, -4.903], [1.539, 3.08, -4.902], [1.539, 6.161, -4.903], [-1.54, 3.082, -4.902], [-1.539, 6.157, -4.901], [0.0, 6.157, -3.81], [-3.079, 3.079, -3.81], [-3.079, 6.157, -3.81], [0.0, 0.0, -3.81], [0.0, 3.079, -3.81], [-3.079, 1.539, -2.721], [-3.079, 4.618, -2.721], [-3.079, 7.696, -2.721], [0.0, 1.539, -2.721], [0.0, 4.618, -2.721], [1.539, 4.618, -1.633], [-1.539, 1.539, -1.633], [-1.539, 4.618, -1.633], [-1.539, 7.696, -1.633], [-4.618, 4.618, -1.633], [1.539, 6.157, -0.544], [-1.539, 3.079, -0.544], [-1.539, 6.157, -0.544], [-4.618, 3.079, -0.544], [1.539, 3.079, -0.544], [-3.079, 6.157, 0.544], [0.0, 0.0, 0.544], [0.0, 3.079, 0.544], [0.0, 6.157, 0.544], [-3.079, 3.079, 0.544], [-3.079, 7.696, 1.633], [0.0, 1.539, 1.633], [0.0, 4.618, 1.633], [-3.079, 1.539, 1.633], [-3.079, 4.618, 1.633], [-1.539, 4.618, 2.721], [-1.539, 7.696, 2.721], [-4.618, 4.618, 2.721], [1.539, 4.618, 2.721], [-1.539, 1.539, 2.721], [-1.539, 6.157, 3.81], [-4.618, 3.079, 3.81], [1.539, 3.079, 3.81], [1.539, 6.157, 3.81], [-1.539, 3.079, 3.81], [0.001, 3.074, 4.895], [0.003, 6.16, 4.898], [-3.081, 3.071, 4.898], [-3.079, 6.157, 4.895], [0.0, -0.003, 4.895], [-3.099, 4.613, 5.983], [0.019, 4.618, 5.984], [-0.019, 1.531, 5.992], [-3.059, 7.699, 5.994], [-3.078, 1.536, 6.011], [-1.54, 4.613, 7.029], [1.572, 4.616, 7.072], [-4.65, 4.612, 7.072], [-1.534, 7.696, 7.105], [-1.542, 1.532, 7.104], [-1.533, 6.139, 8.145], [-1.546, 3.088, 8.146], [1.539, 3.074, 8.152], [-4.646, 3.087, 8.207], [1.568, 6.141, 8.208], [-3.072, 5.85, 9.186], [-0.007, 3.373, 9.192], [-0.003, 5.86, 9.222], [-3.075, 3.359, 9.226], [-3.078, 9.23, 9.337], [0.0, 7.686, 11.207], [-1.55, 4.612, 11.326], [-3.206, 7.351, 11.379], [0.129, 1.868, 11.38], [-3.746, 4.901, 13.475], [0.663, 4.323, 13.466], [-1.252, 6.719, 13.64], [-1.827, 2.499, 13.641], [-3.079, 9.228, 13.649], [-1.538, 4.608, 15.846], [-3.399, 7.048, 15.833], [0.931, 6.444, 15.789], [-4.013, 2.778, 15.78], [0.317, 2.185, 15.835], [-1.227, 6.77, 18.054], [-3.101, 9.24, 18.067], [-1.832, 2.452, 18.077], [-3.704, 4.929, 18.072], [0.613, 4.315, 18.124]]}, "structure_relaxed_in_r2scan": {"lattice_angstrom": [[3.079, 6.157, 0.0], [-6.157, 3.079, 0.0], [-2.514, -1.915, 35.303]], "species": ["In", "In", "In", "In", "In", "Mg", "Mg", "Mg", "Mg", "Si", "Si", "Si", "Si", "Si", "C", "C", "C", "C", "C", "Si", "Si", "Si", "Si", "Si", "C", "C", "C", "C", "C", "Si", "Si", "Si", "Si", "Si", "C", "C", "C", "C", "C", "Si", "Si", "Si", "Si", "Si", "C", "C", "C", "C", "C", "Si", "Si", "Si", "Si", "Si", "C", "C", "C", "C", "C", "Si", "Si", "Si", "Si", "Si", "C", "C", "C", "C", "C", "Si", "Si", "Si", "Si", "Si", "C", "C", "C", "C", "C", "Si", "Si", "Si", "Si", "Si", "C", "C", "C", "C", "C", "Si", "Si", "Si", "Si", "Si", "C", "C", "C", "C", "C", "Si", "Si", "Si", "Si", "Si", "In", "Mg", "In", "In", "Mg", "Mg", "Mg", "Mg", "Mg", "In", "In", "In", "In", "In", "Mg", "Mg", "Mg", "Mg", "Mg"], "cartesian_positions_angstrom": [[-1.501, 4.69, -14.939], [-3.969, 2.85, -14.838], [0.978, 6.498, -14.845], [0.317, 2.235, -14.773], [-3.344, 7.123, -14.756], [-3.284, 4.944, -12.568], [0.227, 4.323, -12.56], [0.016, 0.035, -12.485], [-0.016, 7.724, -12.354], [-1.539, 4.613, -10.398], [-1.298, 1.52, -10.355], [-1.79, 7.711, -10.354], [-4.802, 4.603, -10.327], [1.726, 4.632, -10.319], [-1.521, 3.089, -9.286], [-1.56, 6.141, -9.288], [-4.634, 3.069, -9.231], [1.552, 6.166, -9.229], [-4.62, 6.156, -9.242], [-3.078, 3.065, -8.191], [-0.004, 6.167, -8.191], [0.001, 3.101, -8.162], [-3.082, 6.131, -8.162], [-0.001, -0.0, -8.129], [-3.079, 1.538, -7.087], [-0.005, 4.634, -7.08], [-3.076, 4.599, -7.08], [-3.079, 7.68, -7.069], [-0.002, 1.553, -7.069], [-1.543, 1.542, -5.988], [-1.537, 7.693, -5.988], [-1.54, 4.617, -5.988], [1.536, 4.618, -5.986], [-4.616, 4.616, -5.986], [-4.618, 3.076, -4.899], [1.539, 3.078, -4.898], [1.539, 6.158, -4.899], [-1.541, 3.079, -4.898], [-1.539, 6.156, -4.898], [0.0, 6.157, -3.81], [-3.079, 3.079, -3.81], [-3.079, 6.157, -3.81], [0.0, 0.0, -3.81], [0.0, 3.079, -3.81], [-3.079, 1.539, -2.721], [-3.079, 4.618, -2.721], [-3.079, 7.696, -2.721], [0.0, 1.539, -2.721], [0.0, 4.618, -2.721], [1.539, 4.618, -1.633], [-1.539, 1.539, -1.633], [-1.539, 4.618, -1.633], [-1.539, 7.696, -1.633], [-4.618, 4.618, -1.633], [1.539, 6.157, -0.544], [-1.539, 3.079, -0.544], [-1.539, 6.157, -0.544], [-4.618, 3.079, -0.544], [1.539, 3.079, -0.544], [-3.079, 6.157, 0.544], [0.0, 0.0, 0.544], [0.0, 3.079, 0.544], [0.0, 6.157, 0.544], [-3.079, 3.079, 0.544], [-3.079, 7.696, 1.633], [0.0, 1.539, 1.633], [0.0, 4.618, 1.633], [-3.079, 1.539, 1.633], [-3.079, 4.618, 1.633], [-1.539, 4.618, 2.721], [-1.539, 7.696, 2.721], [-4.618, 4.618, 2.721], [1.539, 4.618, 2.721], [-1.539, 1.539, 2.721], [-1.539, 6.157, 3.81], [-4.618, 3.079, 3.81], [1.539, 3.079, 3.81], [1.539, 6.157, 3.81], [-1.539, 3.079, 3.81], [0.001, 3.078, 4.896], [0.003, 6.162, 4.9], [-3.082, 3.074, 4.901], [-3.08, 6.159, 4.895], [-0.0, 0.0, 4.894], [-3.1, 4.618, 5.982], [0.019, 4.62, 5.984], [-0.019, 1.536, 5.984], [-3.06, 7.7, 5.982], [-3.079, 1.538, 6.007], [-1.541, 4.62, 7.032], [1.577, 4.621, 7.071], [-4.656, 4.616, 7.071], [-1.539, 7.7, 7.1], [-1.541, 1.537, 7.102], [-1.545, 6.148, 8.14], [-1.541, 3.092, 8.135], [1.536, 3.08, 8.153], [-4.646, 3.089, 8.193], [1.572, 6.146, 8.195], [-3.079, 5.851, 9.204], [-0.011, 3.385, 9.202], [-0.006, 5.892, 9.214], [-3.071, 3.346, 9.221], [-3.074, 9.244, 9.348], [0.015, 7.697, 11.234], [-1.509, 4.609, 11.329], [-3.261, 7.344, 11.392], [0.183, 1.879, 11.374], [-3.742, 4.896, 13.469], [0.683, 4.328, 13.502], [-1.263, 6.715, 13.657], [-1.802, 2.501, 13.667], [-3.064, 9.228, 13.604], [-1.532, 4.605, 15.926], [-3.388, 7.047, 15.895], [0.941, 6.432, 15.868], [-4.008, 2.773, 15.859], [0.32, 2.161, 15.907], [-1.229, 6.771, 18.192], [-3.105, 9.232, 18.204], [-1.833, 2.447, 18.21], [-3.707, 4.923, 18.206], [0.609, 4.3, 18.236]]}}], "notes_on_the_results": {"notes": ["the search could add or remove atoms at the chemical potentials given, as if from a reservoir, and the interface energy includes what that gained; had the two crystals been their only source, with pure elements left over, the same cells would give 2.10 J/m², or less if those elements reacted in turn"]}, "run_times": ["structure search with the learned potential PET-MAD, 4 runs (100 to 160 atoms): 389 to 595 s each on 16 vCPUs (AMD EPYC).", "r²SCAN relaxation in our DFT code, 3 runs (100 to 123 atoms): 48 to 210 s each on 16 vCPUs (Intel Xeon).", "r²SCAN single point in our DFT code (100 atoms): 171 s on 16 vCPUs (Intel Xeon).", "r²SCAN single point in our DFT code, 2 runs (104 to 123 atoms): 65 to 137 s each on 16 vCPUs (Intel Xeon)."]}